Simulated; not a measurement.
{"title": "The residual resistivity of V3Si (A15) with Si on sites of V, 6.2 for each 100 of all its sites, which is 8% of its V sites", "composition, at.%": {"V": 68.8, "Si": 31.2}, "the perfect crystal": "V3Si (A15), Pm-3n (223)", "series": ["The residual resistivity of V3Si (A15) with Si on sites of V", "The residual resistivity of V3Si (A15) with defects, about 6 for each 100 of all the crystal's sites", "The residual resistivity of silicides with Si on sites of the other element, about 6 for each 100 of all the crystal's sites"], "method": "The Kubo–Greenwood formula, summed by our own script on the levels and velocities of plane-wave PAW DFT in VASP 6.6.1, in r²SCAN, PBEsol and LDA, all on structures that PBEsol relaxed at 400 eV on 2×2×2 k-points. Each method has one self-consistent run on each cell, on 8 other inequivalent k-points, at 400 eV, with a Gaussian smearing of 0.1 eV and the PBE PAW datasets Si and V_pv. These cells have no spin, since PBEsol, begun with parallel moments, had kept none over 0.15 μB by the end of its relaxation, though its iterations can lose weak ones. The perfect crystal was run without spin, though r²SCAN gives it moments in some of our other runs. A periodic cell conducts perfectly by itself, so each one's conductivity, as a mean over directions, was summed with an added scattering rate η of 0.1 to 0.5 eV (a Lorentzian's half width), and fitted to 1/(ρ + aη) + cη. The result is the cells' mean ρ, and the extrapolation is our own. The atoms are at rest, so it leaves out phonons, as well as grain boundaries, surfaces, spin–orbit coupling and localisation beyond the cell.", "structures found by": "Three supercells of different shapes each had 144 V and 48 Si sites. In each, 12 random V atoms were replaced by Si. Each cell was shaken and relaxed on the learned potential PET-MAD, and PBEsol then relaxed its atoms and its cell. The disorder is frozen in, and wasn't annealed. We didn't calculate whether the crystal would hold so much, or would hold it in this form, so a real film may instead have other defects, clusters or a second phase.", "our tests": "We compared about 680 of our results with about 3 defects for each 100 sites, in PBEsol, with the dilute limit by another method and program, which they needn't match exactly. In hosts with ample carriers, about 530 defects with no spin gave a median of 0.99 times that limit, with four fifths between 0.78 and 1.22 times, and all between 0.3 and 2.5. Another 70 weak scatterers, whose limit is under 5 µΩ·cm, gave 0.8 to 2.3 times, and 34 that were run with spin 0.2 to 1.9. In semimetals and other hosts with few carriers, 46 gave 0.1 to 3.3 times. That leaves out the cases that we call unresolved and ten whose guests lay in another place, and no larger amount was compared. The functionals share these errors, so their spread is no bound on them.", "lab check": "This method narrowly passed its lab check on crystals. r²SCAN (or PBEsol, for three with moments) was off by a factor of 1.32 on average, where our limit for passing is 1.35, against the measured residual resistivities of 21 crystals with 2 to 26% of vacancies or solutes. It gave 0.6 to 1.3 times the measured value, but 3.5 times for one nitride whose perfect crystal is unstable. It put in the right order all ten pairs that differ only in amount, and whose measured values differ by over 20%. None had interstitials or exchanged atoms, and none was of NiAl, TiN, Ru, Mo, Rh or Ir.", "doubts": ["The perfect crystal should give zero, but gives 12 µΩ·cm in r²SCAN, 15 µΩ·cm in PBEsol and 15 µΩ·cm in LDA, as the fit can take low transitions between a crystal's own bands for scattering. This value may be too high by about as much.", "These cells have no spin, though r²SCAN gives their host or guest moments in some of our other runs. So r²SCAN's value may not be for its own lowest state.", "Some of these results are doubtful; see the notes after them."], "results": {"r²SCAN": {"the residual resistivity, in µΩ·cm": 124, "the same from each cell alone, µΩ·cm": [121, 123, 128], "the same from η of 0.2 to 0.6 eV, µΩ·cm": 126, "the same for the perfect crystal, which should give zero, µΩ·cm": 12.3, "states at the Fermi level, per eV and atom": 0.84, "the perfect crystal's states there": 1.8}, "PBEsol": {"the residual resistivity, in µΩ·cm": 116, "the same from each cell alone, µΩ·cm": [113, 114, 122], "the same from η of 0.2 to 0.6 eV, µΩ·cm": 119, "the same for the perfect crystal, which should give zero, µΩ·cm": 15.0, "states at the Fermi level, per eV and atom": 0.94, "the perfect crystal's states there": 1.9}, "LDA": {"the residual resistivity, in µΩ·cm": 115, "the same from each cell alone, µΩ·cm": [111, 113, 120], "the same from η of 0.2 to 0.6 eV, µΩ·cm": 117, "the same for the perfect crystal, which should give zero, µΩ·cm": 15.4, "states at the Fermi level, per eV and atom": 0.96, "the perfect crystal's states there": 1.9}}, "the methods' range, as % of their mean": 8, "the resistivity over the number of defects for each 100 of all the sites, µΩ·cm": {"r²SCAN": 20, "PBEsol": 19, "LDA": 18}, "the relaxed cells, in PBEsol": {"density, g/cm³": 5.79, "the perfect crystal's density, g/cm³": 5.98, "swelling over the perfect crystal with as many sites, % by volume (unsure by 0.5 points or more)": 0.1, "the largest principal strain of any cell against the perfect crystal, at equal volumes, % (unsure by up to 2 points)": 0.4, "rms move of the atoms from their sites, Å": 0.07, "shortest and typical distance from an atom of the first element to the nearest of the second, Å": {"Si–Si": [2.33, 2.67], "Si–V": [2.32, 2.54], "V–V": [2.24, 2.31]}}, "the first cell": {"vectors, Å": [[-0.014, -9.312, -9.305], [0.024, -9.291, 9.285], [-13.956, 0.008, -0.029]], "atoms, Å": [["Si", -6.99, -10.47, -0.04], ["Si", -9.32, -13.96, -0.01], ["Si", -6.97, -11.65, 2.36], ["Si", -9.05, -6.98, -3.44], ["Si", -9.24, -9.42, -4.69], ["Si", -6.92, -6.98, -2.23], ["Si", -9.34, -9.26, 0.0], ["Si", -7.03, -6.95, 2.29], ["Si", -9.22, -9.23, 4.63], ["Si", -7.05, -16.28, -2.29], ["Si", -9.21, -13.84, 4.6], ["Si", -6.98, -2.32, -2.33], ["Si", -9.28, -4.63, 0.0], ["Si", -6.98, -2.31, 2.29], ["Si", -9.31, -13.96, -4.67], ["Si", -6.98, -11.67, -2.41], ["Si", -9.35, -9.3, -9.31], ["Si", -7.04, -6.98, -6.95], ["Si", -4.65, -13.95, -0.03], ["Si", -2.24, -11.71, 2.28], ["Si", -4.6, -6.99, -3.48], ["Si", -4.66, -9.33, -4.72], ["Si", -2.21, -6.98, -2.34], ["Si", -3.44, -9.46, 2.18], ["Si", -4.76, -6.81, 3.49], ["Si", -4.61, -9.28, -0.08], ["Si", -2.18, -6.91, 2.24], ["Si", -4.68, -6.96, 5.83], ["Si", -4.68, -9.46, 4.7], ["Si", -2.33, -6.97, 6.94], ["Si", -4.63, -13.91, 4.58], ["Si", -2.3, -11.61, 6.94], ["Si", -4.63, -4.65, 0.0], ["Si", -2.32, -2.31, 2.3], ["Si", -4.67, -13.76, -4.66], ["Si", -2.33, -11.63, -2.35], ["Si", -4.68, -9.32, -9.31], ["Si", -2.53, -16.28, 2.29], ["Si", -0.01, -13.75, -0.03], ["Si", -11.61, -11.68, 2.22], ["Si", -11.62, -5.82, -4.7], ["Si", -11.61, -8.17, -4.68], ["Si", -0.08, -9.41, -4.64], ["Si", -11.62, -6.98, -2.12], ["Si", -13.92, -9.27, -0.05], ["Si", -11.6, -6.95, 2.33], ["Si", -13.95, -16.28, -1.27], ["Si", -0.06, -9.24, 4.63], ["Si", -11.57, -6.95, 6.87], ["Si", -11.61, -10.44, 4.63], ["Si", -0.04, -13.84, 4.65], ["Si", -11.63, -2.36, -2.29], ["Si", -13.93, -4.68, -0.05], ["Si", -11.65, -11.62, -7.01], ["Si", 0.0, -4.64, 4.63], ["Si", -11.63, -11.63, -2.36], ["Si", -0.01, -16.27, 1.11], ["Si", -0.32, -6.99, -5.84], ["Si", -0.02, -0.2, -0.03], ["Si", -11.51, -16.28, 2.13], ["V", -8.15, -13.96, 2.31], ["V", -5.82, -13.94, 2.3], ["V", -9.28, -11.65, 1.13], ["V", -9.32, -11.58, 3.46], ["V", -6.98, -12.83, -0.02], ["V", -8.14, -9.29, -2.33], ["V", -5.81, -9.31, -2.33], ["V", -9.28, -6.97, -1.12], ["V", -6.96, -5.82, -4.65], ["V", -6.97, -8.15, -4.62], ["V", -8.09, -9.29, 2.3], ["V", -5.78, -9.21, 2.36], ["V", -9.3, -6.97, 1.16], ["V", -9.29, -6.96, 3.48], ["V", -6.95, -5.81, 0.01], ["V", -6.95, -8.1, 0.02], ["V", -8.14, -9.28, 6.94], ["V", -5.8, -9.26, 6.96], ["V", -9.28, -6.95, 5.79], ["V", -9.36, -16.28, -1.19], ["V", -6.96, -5.8, 4.66], ["V", -6.91, -8.12, 4.61], ["V", -8.13, -4.67, -2.33], ["V", -5.79, -4.66, -2.32], ["V", -9.3, -11.59, 5.77], ["V", -9.31, -2.34, -1.19], ["V", -6.97, -10.45, 4.64], ["V", -6.93, -12.78, 4.64], ["V", -8.12, -4.64, 2.33], ["V", -5.79, -4.64, 2.33], ["V", -9.31, -2.29, 1.14], ["V", -9.33, -11.66, -5.85], ["V", -7.0, -1.15, -0.03], ["V", -6.96, -3.48, -0.02], ["V", -8.14, -13.96, -2.34], ["V", -5.81, -13.98, -2.35], ["V", -9.3, -11.65, -3.51], ["V", -9.29, -11.6, -1.19], ["V", -6.96, -10.47, -4.69], ["V", -7.0, -12.79, -4.7], ["V", -8.18, -9.3, -6.98], ["V", -5.85, -9.3, -6.99], ["V", -9.28, -16.28, 1.16], ["V", -9.38, -6.98, -5.77], ["V", -7.0, -15.11, -0.01], ["V", -7.0, -17.45, 0.0], ["V", -3.49, -13.94, 2.27], ["V", -1.14, -14.02, 2.29], ["V", -4.64, -11.63, 1.12], ["V", -4.63, -11.64, 3.43], ["V", -2.28, -10.46, -0.03], ["V", -2.34, -12.79, -0.03], ["V", -3.48, -9.26, -2.37], ["V", -1.14, -9.29, -2.33], ["V", -4.59, -6.97, -1.11], ["V", -2.35, -5.8, -4.68], ["V", -2.36, -8.14, -4.66], ["V", -1.09, -9.29, 2.31], ["V", -4.61, -7.04, 1.15], ["V", -2.3, -5.82, -0.04], ["V", -2.28, -8.15, -0.02], ["V", -3.49, -9.26, 6.95], ["V", -1.16, -9.26, 6.93], ["V", -4.65, -16.28, -1.12], ["V", -2.35, -5.83, 4.6], ["V", -2.37, -8.12, 4.57], ["V", -3.47, -4.67, -2.35], ["V", -1.14, -4.65, -2.35], ["V", -4.64, -11.67, 5.8], ["V", -4.64, -2.31, -1.18], ["V", -2.33, -10.43, 4.59], ["V", -2.32, -12.77, 4.61], ["V", -3.48, -4.67, 2.33], ["V", -1.15, -4.61, 2.31], ["V", -4.65, -2.34, 1.13], ["V", -4.66, -11.59, -5.86], ["V", -2.34, -1.16, -0.03], ["V", -2.3, -3.5, -0.02], ["V", -3.5, -13.97, -2.36], ["V", -1.17, -13.98, -2.34], ["V", -4.66, -11.57, -3.49], ["V", -4.67, -11.63, -1.18], ["V", -2.37, -10.47, -4.68], ["V", -2.33, -12.8, -4.66], ["V", -3.51, -9.32, -7.02], ["V", -1.17, -9.26, -7.0], ["V", -4.71, -16.28, 1.12], ["V", -4.74, -6.97, -5.85], ["V", -2.3, -15.13, -0.02], ["V", -2.31, -17.42, -0.03], ["V", -12.81, -14.01, 2.27], ["V", -10.5, -14.0, 2.36], ["V", -13.92, -11.57, 1.13], ["V", -13.91, -11.61, 3.45], ["V", -11.61, -10.47, -0.07], ["V", -11.61, -12.79, -0.04], ["V", -12.74, -9.25, -2.43], ["V", -10.43, -9.28, -2.34], ["V", -13.82, -6.98, -3.56], ["V", -13.93, -6.97, -1.24], ["V", -12.76, -9.29, 2.3], ["V", -10.45, -9.29, 2.32], ["V", -13.88, -6.97, 1.13], ["V", -13.93, -6.95, 3.45], ["V", -11.59, -5.79, 0.04], ["V", -11.62, -8.15, 0.06], ["V", -12.8, -9.26, 6.93], ["V", -10.47, -9.28, 6.94], ["V", -0.01, -6.96, 5.72], ["V", -11.63, -5.79, 4.61], ["V", -11.61, -8.08, 4.6], ["V", -12.73, -4.71, -2.45], ["V", -10.43, -4.68, -2.35], ["V", -13.92, -11.56, 5.75], ["V", 0.0, -2.4, -1.2], ["V", -11.6, -12.78, 4.61], ["V", -12.78, -4.64, 2.28], ["V", -10.45, -4.63, 2.31], ["V", 0.0, -2.37, 1.16], ["V", -0.02, -11.62, -5.83], ["V", -11.64, -1.16, 0.0], ["V", -11.62, -3.48, -0.03], ["V", -12.82, -13.98, -2.36], ["V", -10.47, -13.95, -2.34], ["V", 0.0, -11.67, -3.5], ["V", 0.0, -11.55, -1.2], ["V", -11.64, -10.52, -4.69], ["V", -11.64, -12.77, -4.68], ["V", -12.85, -9.25, -7.03], ["V", -10.53, -9.26, -6.94], ["V", -11.69, -15.13, -0.07], ["V", -11.68, -17.43, -0.1]]}, "notes_on_the_results": {"doubts": ["In our other runs this crystal has imaginary harmonic phonons in PBEsol, though those hadn't converged with their meshes, and the perfect supercell's atoms moved little here. "]}, "run_times": ["relaxations with the learned potential PET-MAD, and not DFT, 4 runs (192 atoms): 17 to 31 s each on 4 vCPUs (Intel Xeon).", "PBEsol test for moments, in VASP, 4 runs (192 atoms): 2,708 to 3,965 s each on 32 vCPUs (AMD EPYC, Intel Xeon).", "PBEsol relaxation, in VASP, 4 runs (192 atoms): 1,529 to 3,712 s each on 32 vCPUs (AMD EPYC, Intel Xeon).", "r²SCAN single point with optical matrix elements, in VASP, 6 runs (192 atoms): 2,789 to 5,993 s each on 32 vCPUs (AMD EPYC, Intel Xeon).", "PBEsol single point with optical matrix elements, in VASP, 6 runs (192 atoms): 2,201 to 3,559 s each on 32 vCPUs (AMD EPYC, Intel Xeon).", "LDA single point with optical matrix elements, in VASP, 6 runs (192 atoms): 1,884 to 4,455 s each on 32 vCPUs (AMD EPYC, Intel Xeon)."]}